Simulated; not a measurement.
{"material": "amorphous Si₉₀B₁₀ oxynitride with 25% N", "nominal_atomic_percent": {"B": 3.66, "N": 15.85, "O": 47.56, "Si": 32.93}, "how_its_cells_were_made": "The learned potential PET-MAD-S 1.6 cooled 6 melts of about 99 atoms (starting temperature 4100 to 4500 K) at 110 to 120 K/ps, with its pressure corrected to DFT's, to 45% of their starting temperature, and then to 300 K in a few ps. VASP, in r²SCAN+rVV10 without spin, then relaxed each glass's atoms and volume at 0 K. Springs kept the hot anions from pairing. So fast a quench leaves more disorder than a real glass has, and the composition may really crystallise or unmix.", "cell": "Number 1 of 6. One cell's values scatter about the glass's.", "atoms_in_the_cell": {"B": 4, "N": 16, "O": 48, "Si": 33}, "structure": {"method": "A learned potential's quench, last relaxed in r²SCAN+rVV10 by our DFT code.", "cubic_cell_side_angstrom": 11.083, "positions_angstrom": {"B": [[8.15, 4.67, 5.21], [9.74, 7.87, 6.48], [10.71, 3.39, 6.89], [9.54, 3.26, 1.55]], "N": [[10.15, 6.47, 6.59], [9.88, 0.43, 7.41], [8.26, 7.93, 6.8], [2.69, 1.58, 6.79], [0.73, 8.94, 3.76], [1.57, 7.22, 10.52], [2.67, 2.56, 9.36], [10.7, 8.87, 6.28], [2.48, 7.84, 5.15], [3.42, 5.33, 9.33], [5.06, 9.23, 11.06], [5.28, 8.26, 6.15], [9.06, 8.78, 3.26], [5.84, 4.49, 2.38], [3.64, 0.66, 0.05], [3.83, 7.59, 8.44]], "O": [[10.38, 10.72, 1.96], [2.89, 3.25, 4.63], [6.69, 8.63, 2.17], [1.05, 1.62, 0.13], [8.31, 3.81, 1.59], [9.26, 5.08, 4.5], [2.2, 9.57, 0.56], [6.08, 1.15, 10.06], [0.18, 4.15, 5.89], [2.05, 4.12, 0.26], [7.14, 7.34, 4.42], [7.95, 6.35, 2.12], [11.01, 8.31, 1.3], [7.69, 5.23, 6.37], [9.8, 10.88, 4.76], [4.6, 6.58, 4.02], [8.46, 5.93, 8.83], [7.42, 3.65, 4.72], [7.32, 9.85, 5.1], [3.18, 4.98, 2.68], [1.35, 3.01, 2.46], [2.87, 3.96, 7.09], [4.84, 6.88, 1.52], [5.73, 9.58, 8.45], [0.57, 6.17, 4.15], [4.6, 3.3, 10.85], [6.97, 5.28, 11.0], [1.24, 10.55, 6.14], [10.56, 3.76, 0.78], [6.0, 1.83, 1.35], [7.43, 1.55, 6.33], [4.18, 9.58, 2.18], [8.03, 0.21, 2.9], [8.2, 1.68, 8.92], [9.77, 2.13, 2.28], [8.55, 0.98, 0.36], [5.15, 2.89, 6.14], [1.86, 0.13, 8.91], [7.6, 10.19, 10.04], [5.95, 5.71, 8.53], [2.13, 7.33, 2.16], [3.92, 2.52, 2.43], [0.44, 2.96, 7.9], [3.46, 10.01, 7.19], [6.9, 7.7, 10.0], [4.22, 5.89, 6.46], [5.95, 1.92, 3.93], [9.39, 3.08, 6.93]], "Si": [[2.25, 1.14, 10.19], [2.77, 3.45, 3.05], [6.98, 8.35, 5.7], [2.34, 0.05, 7.33], [8.48, 10.24, 4.04], [7.26, 5.01, 1.5], [1.47, 8.09, 0.82], [4.62, 5.71, 2.64], [7.66, 0.74, 10.1], [6.52, 2.47, 5.35], [10.4, 10.57, 6.25], [4.11, 7.17, 5.43], [10.57, 9.22, 2.57], [5.04, 1.74, 0.04], [1.14, 8.98, 5.42], [3.54, 2.89, 6.03], [8.74, 1.62, 7.38], [9.16, 0.71, 1.83], [4.44, 5.97, 8.07], [7.77, 7.71, 2.97], [3.72, 10.14, 0.67], [0.95, 3.09, 0.88], [8.56, 6.27, 7.25], [1.55, 7.41, 3.66], [2.8, 6.9, 9.6], [2.03, 2.8, 7.85], [5.52, 2.74, 2.59], [5.24, 8.48, 1.53], [4.57, 8.9, 7.58], [3.22, 3.9, 10.24], [6.32, 9.21, 9.91], [7.07, 6.14, 9.65], [10.65, 5.51, 5.25]]}}, "density": {"method": "The volume that VASP's r²SCAN+rVV10 gave after the learned potential's quench.", "known_error": "It was 4% from the measured density (root mean square) in 45 oxide glasses and dense films.", "g_per_cm3": 2.39}, "thermal_conductivity": {"method": "Calculated by the harmonic theory of Allen and Feldman, in r²SCAN+rVV10 without spin, by our plane-wave PAW DFT code. That relaxed the cell's atoms again at its volume, to 0.003 eV/Å, and found its force constants by perturbation theory, at 500 eV and Γ. They were interpolated to 4×4×4 wavevectors, with the long-ranged forces of the Born charges. A mode's diffusivity sums its couplings to the others by the heat flux, and we gave that sum's delta function a Gaussian's standard deviation of 1.6 meV, which is four spacings of the lower half of the modes. The modes have Bose–Einstein statistics, and the structure is frozen at every temperature. Anharmonicity, the long free paths of sound waves, any electrons' heat and a film's interfaces are left out.", "known_error": "It usually reads low, and it failed its check on films. For about 55 bulk oxide glasses at room temperature, it gave a median 0.8 of the measured value, and 0.65 to 1.1 for eight in ten. About a quarter of those were measured as diffusivities, which we multiplied by our own heat capacities. For 19 oxide and nitride films the median was 0.8 too, but that range was 0.5 to 1.6, and it predicted the changes between one laboratory's films no better than assuming none. In–Zn and In–Ga–Zn oxides read 0.45 to 0.75, and no oxide of Hf or Zr could be checked. Other temperatures are nearly unchecked, and the cold values can be much lower still, as Si₃N₄'s was at 100 K.", "at_300_k_w_per_m_k": 0.923, "along_x_y_and_z_at_300_k_w_per_m_k": [0.945, 0.846, 0.978], "by_temperature_w_per_m_k": {"100 K": 0.418, "150 K": 0.607, "200 K": 0.744, "250 K": 0.845, "300 K": 0.923, "400 K": 1.03, "500 K": 1.1, "600 K": 1.14}}, "dielectric_response": {"method": "Perturbation theory in r²SCAN+rVV10 by our DFT code, on a shifted 2×2×2 mesh, with the ions' part from the harmonic modes at Γ. One soft mode can dominate that part in a cell.", "known_error": "These weren't themselves checked against measurements. In 356 oxide cells both constants were a median 2% above those of a method in VASP, whose static constant erred by about 25% against measured oxides. That one was 1.6 to 1.8 times too high for five of nine films with much La or Zr, and only 0.4 to 0.6 of the four highest measured constants, those of Nb₂O₅, SrTa₂O₆, LaLuO₃ and a bismuth borate.", "electronic_dielectric_constant": 2.54, "static_dielectric_constant": 4.65, "mean_born_charges_e": {"B": 2.16, "N": -1.99, "O": -1.69, "Si": 3.16}}, "run_times": ["r²SCAN+rVV10 relaxation, perturbation theory with a field and Allen–Feldman sums in our DFT code (101 atoms): 407 s on 16 vCPUs (AMD EPYC)."]}